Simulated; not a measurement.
{"formula": "BaPtSb", "space_group": "P-6m2", "property": "vacancy", "of": {"defect": "Ba vacancy", "charge": 0}, "method": {"name": "r²SCAN+rVV10 supercell, relaxed in a fixed cell", "program": "dft", "known_error": "In 25 pure metals the vacancy's energy was 0.3 eV from the measured one on average and up to 1.1 eV off; no alloy or metallic compound was checked, and of magnetic compounds only two oxides, whose O vacancies were 0.3 and 0.9 eV too high."}, "notes": ["It is in a supercell of 54 atoms that repeats every 9.8 Å.", "In the compound the chemical potential of Ba is at most its element's, and wherever it is lower, the vacancy costs less by as much.", "The values leave out spin–orbit coupling."], "caution": "Some of these results are doubtful; see the notes after them.", "values": {"formation_energy_with_its_atom_put_in_its_element_eV": 4.72, "the_same_with_no_atom_moved_eV": 4.98, "element_as": "bcc Ba (space group Im-3m)", "change_of_net_moment_muB": 0.0}, "structure": {"cell": {"a": 4.554, "c": 4.896}, "sites": [["Ba", "1a", 0, 0, 0], ["Pt", "1d", "1/3", "2/3", 0.5], ["Sb", "1f", "2/3", "1/3", 0.5]], "relaxed_in": "r²SCAN+rVV10", "starting_structure": "a calculated one from the Materials Project"}, "ground_state": {"method": "r²SCAN+rVV10", "program": "dft", "energy_above_hull_meV_per_atom": 0, "magnetic_order": "none"}, "notes_on_the_results": {"notes": ["The energy with no atom moved is rough, since it adds the gain by relaxing as found on the relaxation's coarser k-points.", "Relaxing moves the nearest atoms: 6 Pt by 0.14 Å outwards on average; 6 Sb by 0.23 Å inwards on average.", "The final run's finer k-points raised the vacancy's energy by 0.19 eV, which is included. One Ba lies 9.3 Å away, about as far as the supercell reaches, yet its bond to one Pt, which is 5.8 Å from the defect, goes from 3.59 to 3.72 Å. So the distortion may be that of the defect and its copies together, and a lone one's may differ. A learned potential (PET-OMat) gave DFT its first guess, and found no other low minimum by pushing the atoms around this vacancy.", "The remaining notes are on the crystal's structure and ground state.", "Only estimates put some other structures of this formula higher, so one may still be lower. They rest partly on a stored DFT result in the DFT code's r²SCAN, shifted by a fit to the scale of the DFT code's r²SCAN+rVV10, and partly on a structure that a learned potential relaxed, and DFT didn't."]}, "run_times": {"this_property": ["The learned potential PET-OMat, relaxations of a supercell with a vacancy (53 atoms, 1 defect position): 36 s on 16 vCPUs (AMD EPYC).", "r²SCAN+rVV10 relaxation in a fixed cell, 2 runs (12 k-points, 5 steps): 38 s (53 atoms) and 51 s (54 atoms) on 16 vCPUs (AMD EPYC).", "r²SCAN+rVV10 single point, 4 runs (53 atoms): from 23 s (12 k-points) to 99 s (150 k-points) on 16 vCPUs (AMD EPYC), summing to 3.4 min.", "r²SCAN+rVV10 single point, 2 runs (3 atoms): 9 s (6×6×6 k-mesh) and 26 s (2,700 k-points) on 4 vCPUs (AMD EPYC).", "Together these used 90 vCPU-minutes.", "Its runs, timed or not, include those on the perfect crystal, but not any shared ones behind its element's energy."]}}